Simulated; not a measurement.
{"formula": "Cr2TiS4", "space_group": "C2/m", "property": "phonon spectrum", "method": {"name": "harmonic phonons by finite displacements in r²SCAN", "program": "The DFT code for the forces and phonopy 4.13 for the interpolation, with our own scripts for the force constants and sums", "known_error": "In our tests on crystals that r²SCAN makes magnetic metals, the highest optical frequency at Γ, without any longitudinal shift, was typically 4% from the measured one and at worst 19% (12 crystals), but it gave a stable ferromagnet (hcp Co) a large imaginary mode in two programs."}, "notes": ["The force constants are from frozen waves at 14 distinct wavevectors, on a superlattice that is at least 12 Å across.", "The electrons are smeared by 0.15 eV, which weakens any anomaly that comes from the Fermi surface.", "The sums over the modes are given whether or not the crystal survives to each temperature, and leave out anharmonicity, thermal expansion, the electrons' part and the spins' part.", "The k-points can move a metal's low modes far: in our tests a denser mesh raised one by half in one metal, and made a large imaginary one real in another.", "An instability that the Fermi surface causes between the calculated wavevectors could be missed, as could a weak one to a uniform strain.", "The Debye temperature is that of a Debye spectrum with the same mean frequency, and can lie far from the usual one, which rests on the sound waves.", "The dispersion's lines are in the reciprocal axes of the conventional cell, and run from Γ up to the wave that doubles the primitive cell. A point with * is interpolated, which is least sure for the lowest branches, and can make a real mode imaginary.", "Wavevectors q are in the reciprocal axes of the conventional cell.", "The remaining notes are on the crystal's structure and ground state.", "r²SCAN can give a metal moments that are too large, or that the real one lacks, and can choose the wrong order."], "caution": "Some of these results are doubtful; see the notes after them.", "structure": {"cell": {"a": 13.012, "b": 3.469, "c": 6.141, "beta": 117.68}, "sites": [["Cr", "4i", 0.2639, 0, 0.2781], ["Ti", "2a", 0, 0, 0], ["S", "4i", 0.1292, 0, 0.4477], ["S", "4i", 0.3649, 0, 0.0245]], "relaxed_in": "r²SCAN", "starting_structure": "a calculated one from the Materials Project"}, "values": {"has_imaginary_modes": false, "highest_frequency_cm-1": 361, "optical_frequencies_at_gamma_cm-1": [150, 156, 181, 191, 207, 219, 241, 243, 250, 252, 281, 299, 314, 327, 328, 332, 344, 350], "frequencies_at_zone_boundary_cm-1": {"q = (1, 0, 1/2)": [68, 81, 143, 145, 150, 158, 168, 173, 239, 244, 251, 257, 264, 268, 292, 314, 321, 325, 342, 345, 350], "q = (1, 0, 0)": [82, 92, 137, 137, 139, 159, 182, 205, 225, 227, 236, 240, 255, 284, 295, 320, 322, 324, 331, 357, 358], "q = (0, 0, 1/2)": [82, 102, 120, 130, 158, 167, 173, 184, 234, 239, 247, 251, 253, 276, 282, 319, 320, 322, 325, 359, 359], "q = (1/2, 1/2, 0)": [142, 160, 162, 177, 191, 195, 210, 213, 231, 234, 241, 270, 275, 288, 295, 305, 316, 327, 334, 336, 341], "q = (1/2, 1/2, 1/2)": [148, 153, 163, 166, 167, 197, 214, 225, 228, 232, 236, 257, 271, 299, 306, 306, 322, 326, 333, 336, 340]}, "dispersion_cm-1": {"(ζ, 0, 0)": {"ζ = 0": [0, 0, 0, 150, 156, 181, 191, 207, 219, 241, 243, 250, 252, 281, 299, 314, 327, 328, 332, 344, 350], "ζ = 1/4*": [28, 28, 44, 149, 157, 178, 188, 207, 219, 242, 242, 252, 253, 282, 297, 315, 326, 328, 331, 344, 355], "ζ = 1/2": [54, 55, 86, 145, 158, 166, 187, 206, 218, 240, 242, 250, 254, 285, 292, 317, 323, 327, 330, 347, 360], "ζ = 3/4*": [74, 79, 121, 141, 148, 159, 185, 207, 218, 237, 238, 243, 255, 285, 293, 319, 321, 326, 330, 352, 361], "ζ = 1": [82, 92, 137, 137, 139, 159, 182, 205, 225, 227, 236, 240, 255, 284, 295, 320, 322, 324, 331, 357, 358]}, "(0, ζ, 0)": {"ζ = 0": [0, 0, 0, 150, 156, 181, 191, 207, 219, 241, 243, 250, 252, 281, 299, 314, 327, 328, 332, 344, 350], "ζ = 1/4*": [85, 95, 143, 170, 186, 192, 203, 209, 223, 235, 237, 267, 267, 280, 293, 311, 322, 324, 326, 344, 351], "ζ = 1/2": [147, 148, 167, 184, 192, 193, 204, 219, 222, 238, 242, 272, 274, 289, 296, 306, 313, 328, 333, 335, 343], "ζ = 3/4*": [112, 131, 131, 155, 172, 185, 205, 206, 220, 234, 241, 267, 278, 281, 284, 319, 321, 326, 327, 342, 351], "ζ = 1": [82, 92, 137, 137, 139, 159, 182, 205, 225, 227, 236, 240, 255, 284, 295, 320, 322, 324, 331, 357, 358]}, "(0, 0, ζ)": {"ζ = 0": [0, 0, 0, 150, 156, 181, 191, 207, 219, 241, 243, 250, 252, 281, 299, 314, 327, 328, 332, 344, 350], "ζ = 1/8*": [29, 32, 50, 148, 157, 168, 198, 200, 228, 238, 243, 250, 252, 281, 298, 315, 322, 327, 333, 345, 354], "ζ = 1/4*": [57, 59, 97, 142, 150, 157, 187, 204, 234, 240, 243, 247, 254, 281, 292, 317, 319, 325, 329, 350, 358], "ζ = 3/8*": [77, 84, 129, 131, 148, 158, 174, 199, 233, 242, 244, 249, 253, 278, 285, 319, 319, 323, 326, 355, 360], "ζ = 1/2": [82, 102, 120, 130, 158, 167, 173, 184, 234, 239, 247, 251, 253, 276, 282, 319, 320, 322, 325, 359, 359]}}, "density_of_states": {"bin_width_cm-1": 20, "percent_of_modes": [0, 0, 0, 1, 2, 2, 4, 8, 7, 7, 6, 11, 7, 8, 7, 8, 14, 8, 0]}, "mean_frequency_cm-1": 241, "mean_frequency_by_element_cm-1": {"Cr": 221, "Ti": 202, "S": 261}, "debye_temperature_of_the_mean_frequency_K": 463, "widest_gap_cm-1": 0, "zero_point_energy_meV_per_atom": 44.9, "vibrational_free_energy_meV_per_atom": {"50 K": 45, "100 K": 43, "200 K": 32, "298 K": 12, "600 K": -92, "1000 K": -288}, "vibrational_entropy_J_per_K_mol_atoms": {"50 K": 1.0, "100 K": 5.3, "200 K": 15.8, "298 K": 24.2, "600 K": 40.5, "1000 K": 53.0}, "isochoric_heat_capacity_J_per_K_mol_atoms": {"50 K": 2.8, "100 K": 10.6, "200 K": 19.3, "298 K": 22.1, "600 K": 24.2, "1000 K": 24.7}, "isochoric_specific_heat_at_298_K_J_per_g_K": 0.553, "mean_on_site_force_constant_N_per_m": {"Cr": 169, "Ti": 126, "S": 138}, "rms_displacement_along_one_axis_at_298_K_Å": {"Cr": 0.073, "Ti": 0.077, "S": 0.076}, "rms_displacement_along_one_axis_at_0_K_Å": {"Cr": 0.042, "Ti": 0.044, "S": 0.048}, "rms_displacement_by_axis_at_298_K_Å": {"Cr": {"a": 0.075, "b": 0.073, "c": 0.07}, "Ti": {"a": 0.073, "b": 0.08, "c": 0.08}, "S": {"a": 0.079, "b": 0.075, "c": 0.074}}}, "ground_state": {"method": "r²SCAN", "program": "dft", "energy_above_hull_meV_per_atom": 10, "magnetic_order": "ferromagnetic", "kind_of_order_is_decided_in_this_method": false}, "notes_on_the_results": {"notes": ["The zone's boundary is listed only where a wave doubles the cell. The softest mode there has 42% of its kinetic energy on S, 37% on Cr and 21% on Ti.", "The spectrum has no gap wider than 6 cm⁻¹.", "It's calculated as a metal, without LO–TO splitting, so if the real crystal has a gap, the top of each band of modes may be too low.", "The forces are those of its calculated ferromagnetic order at 0 K.", "The remaining notes are on the crystal's structure and ground state.", "The magnetic order is undecided, since the lowest states are too close to rank with confidence.", "The gap depends on the order: in r²SCAN and on the same k-points, another state, with opposed spins and no net moment, has a gap of 0.24 eV.", "A non-collinear magnetic order, of which none was calculated, is likely to be lower.", "The ground state's bands, in r²SCAN, touch or overlap only slightly, and that functional can close a real gap."]}, "run_times": {"this_property": ["r²SCAN single point, 135 runs (spin-polarised): from 22 s (7 atoms, 768 k-points) to 4.7 min (28 atoms, 192 k-points) on 16 vCPUs, summing to 4.3 h.", "phonopy, phonon spectrum and thermal properties from given force constants (7 atoms): 3 s on 4 vCPUs (AMD EPYC).", "phonopy, phonon density of states from given force constants (7 atoms): 2 s on 4 vCPUs (AMD EPYC).", "phonopy, phonon dispersion from given force constants (7 atoms): 1 s on 4 vCPUs (AMD EPYC).", "Together these used 69 vCPU-hours."]}}